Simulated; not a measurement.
{"formula": "BeVF5", "space_group": "C2/c", "property": "relaxed structure and formation energy", "method": {"name": "r²SCAN+U (U = 1 eV on V)", "program": "dft", "known_error": "On oxides and halides with a U in our tests, it missed measured formation enthalpies by 0.03 eV per atom and volumes by 1% on average. Its competing phases and elements may have used any of our builds. Put on one zero, their energies agreed within 0.13 meV per atom in nine of ten, but about one magnetic run in fifty ended in another state."}, "notes": ["A learned potential took the relaxation's first steps, and DFT finished it. No distortion of lower symmetry was looked for, except any that an order of spins or orbitals brings, so the crystal may be unstable against one.", "The hull is built from a list of measured and predicted phases of these elements, in the same method. Most of those were relaxed by a learned potential and then loosely by DFT, which in a few left the potential's cell as it was.", "The energies of the metals with a U, and of O₂, F₂ and Cl₂, each have a shift that is fitted to measured formation enthalpies.", "In our tests on fluorides of Cr and Co, the method favoured the metal's higher valence by about 0.2 eV per metal atom, which bears on the energy above the hull.", "A label such as F1 counts that element's sites, in the structure's order.", "The formation energy is relative to hcp Be, V's fitted energy and F₂'s fitted energy.", "Our list of phases has no other structure of this formula, so none was compared.", "In our tests on five chlorides and bromides, the gap in r²SCAN with a U was up to 1.5 eV too narrow. We have tested no fluoride, whose gap may be several eV too narrow.", "r²SCAN+U can choose the wrong magnetic order, or give one to a crystal that really has none."], "caution": "Some of these results are doubtful; see the notes after them.", "structure": {"cell": {"a": 7.429, "b": 7.128, "c": 7.315, "beta": 119.75}, "sites": [["Be", "4e", 0, 0.1364, 0.25], ["V", "4c", 0.25, 0.25, 0], ["F", "4e", 0, 0.6711, 0.25], ["F", "8f", 0.1101, 0.2624, 0.1626], ["F", "8f", 0.1623, 0.0114, 0.4295]], "relaxed_in": "r²SCAN+U (U = 1 eV on V)", "before_relaxation": {"source": "a calculated one from the Alexandria database", "space_group": "C2/c", "cell": {"a": 7.503, "b": 7.433, "c": 7.49, "beta": 119.64}, "sites": [["Be", "4e", 0, 0.1262, 0.25], ["V", "4c", 0.25, 0.25, 0], ["F", "4e", 0, 0.6709, 0.25], ["F", "8f", 0.1012, 0.2486, 0.1552], ["F", "8f", 0.1681, 0.0045, 0.4213]]}}, "values": {"formation_energy_eV_per_atom": -3.321, "energy_above_hull_meV_per_atom": 10, "band_gap_eV": 1.67, "gap_is_direct": false, "least_direct_gap_eV": 1.68, "density_g_per_cm3": 3.06, "volume_Å3_per_atom": 12.01, "magnetic_order": "ferromagnetic", "kind_of_order_is_decided_in_this_method": false, "net_moment_μB_per_formula_unit": 2.0, "dimensions_of_bonding": 3, "is_polar": false, "nearest_neighbours_Å": {"Be–F": 1.55, "V–F": 1.93}, "neighbours": {"Be": "4 F at 1.55 Å [BeF₄ tetrahedron]", "V": "6 F (4 at 1.93 and 2 at 1.96 Å) [VF₆ octahedron]", "F1": "2 V at 1.93 Å (146° apart)", "F2": "1 Be at 1.55 Å and 1 V at 1.93 Å", "F3": "1 Be at 1.55 Å and 1 V at 1.96 Å"}, "shortest_distances_of_other_pairs_Å": {"Be–V": 3.29, "V–V": 3.7}, "lowest_mixture_of_other_formulas": [{"formula": "VF3", "space_group": "R-3c", "share_of_atoms": 0.571, "formation_energy_eV_per_atom": -3.192}, {"formula": "BeF2", "space_group": "P3_121", "share_of_atoms": 0.429, "formation_energy_eV_per_atom": -3.517, "structure_is_from": "the Materials Project"}], "energy_above_that_mixture_meV_per_atom": 10}, "notes_on_the_results": {"notes": ["Through its 4 F, Be shares corners with 4 V. Through its 6 F, V shares corners with 4 Be and 2 V (V–F–V 146°).", "The magnetic order is undecided, since the lowest states are too close to rank with confidence.", "Occupations of the d shells' natural orbitals, out of 1 for each spin, with U = 1 eV on V: V, majority 0.99, 0.98, 0.20, 0.18, 0.12 and minority 0.17, 0.16, 0.08, 0.07, 0.06.", "The electrons with a U may settle in several states, and this is the lowest that a search found in this cell.", "The band gap is indirect, from the zone-boundary point k = (0, 1, 0) to a point near k = (0.37, 0, −0.45). Both edges of the gap belong to the majority spin. The least direct gap within one spin lies at the zone-boundary point k = (0, 1, 0). Here k is in the reciprocal axes of the conventional cell."]}, "run_times": {"relaxation_and_ground_state": ["The learned potential PET-OMat, first guess at the structure, which DFT may not use (14 atoms): 8 s on 4 vCPUs (Intel Xeon).", "r²SCAN+U single point, 13 runs (14 atoms): from 11 s (60 k-points, light settings) to 27 s (72 k-points, spin-polarised, light settings) on 4 vCPUs (Intel Xeon), summing to 4.5 min.", "r²SCAN+U single point, 14 runs (spin-polarised): from 9 s (56 atoms, 18 k-points, light settings) to 94 s (56 atoms, 72 k-points) on 16 vCPUs, summing to 5.7 min.", "r²SCAN+U search for the lowest filling of the orbitals, 2 runs (14 atoms, 18 k-points, spin-polarised, light settings): 15 s to 4.1 min each on 4 vCPUs (Intel Xeon).", "r²SCAN+U relaxation (14 atoms, 54 k-points, spin-polarised, 8 steps): 16 s on 16 vCPUs (Intel Xeon).", "r²SCAN+U single point with band energies, 2 runs (14 atoms, 288 k-points, spin-polarised): 14 s (bands at 21 k-points) and 30 s (bands at 107 k-points) on 16 vCPUs (Intel Xeon).", "Together these used 2.4 vCPU-hours."]}}